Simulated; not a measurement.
{"formula": "Ni9SnGe2", "space_group": "P4/mmm", "property": "magnetic ground state among collinear orders", "method": {"name": "r²SCAN", "program": "dft", "known_error": "On metals of V to Ni other than oxides and halides in our tests, it told rightly whether a magnet has a net moment or is an antiferromagnet in 82 of 96, made strong magnets' net moments 14% too large on average, and gave moments to 13 of 22 that have no magnetic order. Its competing phases and elements may have used any of our builds. Put on one zero, their energies agreed within 0.13 meV per atom in nine of ten, but about one magnetic run in fifty ended in another state."}, "notes": ["The moments are spins alone, and a site's is that within a sphere whose radius is about 0.4 of its atom's shortest bond.", "A label such as Ni2 counts that element's sites, in the structure's order.", "The values with spin–orbit coupling rest on a further run, with no atom moved and the spins started along c. All the others leave it out.", "Moments that are too large can reverse the polarisation's sign, as they do in iron.", "In our tests r²SCAN made most magnetic metals' net moments too large, a few by over half. A weak moment can be several times too large, and even a large one may not be real."], "caution": "Some of these results are doubtful; see the notes after them.", "structure": {"cell": {"a": 3.594, "c": 10.714}, "sites": [["Ni", "1a", 0, 0, 0], ["Ni", "2e", 0, 0.5, 0.5], ["Ni", "2g", 0, 0, 0.3388], ["Ni", "4i", 0, 0.5, 0.1781], ["Sn", "1c", 0.5, 0.5, 0], ["Ge", "2h", 0.5, 0.5, 0.3379]], "relaxed_in": "r²SCAN", "starting_structure": "a calculated one from the Alexandria database"}, "values": {"magnetic_order": "ferromagnetic", "kind_of_order_is_decided_in_this_method": false, "net_moment_μB_per_formula_unit": 0.44, "magnetisation_T": 0.037, "site_moments_μB": {"Ni2": 0.04, "Ni3": 0.1, "Ni4": 0.06}, "spin_polarisation_at_fermi_level_percent": -50, "with_spin_orbit": {"net_spin_moment_μB_per_formula_unit": 0.52}, "without_it_on_the_same_k_points": {"net_spin_moment_μB_per_formula_unit": 0.53}, "list_of_orders": [{"order": "parallel spins", "energy_meV_per_magnetic_atom": 0}, {"order": "no moments", "energy_meV_per_magnetic_atom": 0.7}]}, "ground_state": {"method": "r²SCAN", "program": "dft", "energy_above_hull_meV_per_atom": 9}, "notes_on_the_results": {"notes": ["By their coarse meshes of k-points, the list's energies can be several meV off.", "The polarisation is averaged over about 0.1 eV, and is negative since it favours the minority spin.", "The magnetic order is undecided, since the lowest states are too close to rank with confidence. One of them has no moments, and the values are for another. DFT often gives a metal weak moments that the real one lacks, so this one's may not be real.", "This is the lowest state found from eight collinear starts. The list's distances and energies, per magnetic atom, are from rougher runs with fewer k-points, on the structure relaxed from parallel spins. With the full k-points, and relaxed only where that promised a gain, the best other state lies 0.7 meV per magnetic atom higher. The atoms that count as magnetic here are 2/3 of the Ni."]}}